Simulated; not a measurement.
{"formula": "BaSb2", "space_group": "Pc", "property": "electric field gradients and quadrupole couplings", "method": {"name": "r²SCAN+rVV10", "program": "dft", "known_error": "In our tests on 74 crystals, 83 quadrupole couplings of various elements lay typically 10% from the measured ones, and within 25% four times in five, though small ones can be far off."}, "notes": ["The gradients are for atoms at rest. Vzz is the tensor's principal value of largest size. A coupling is the size of eQVzz/h, for the isotope's tabulated quadrupole moment Q (Stone, IAEA, INDC(NDS)-0833, 2021). A site's number counts its element's sites in the structure's order.", "Spin–orbit coupling is left out, which can move the gradients at and beside Sb. In our tests it moved some heavy elements' by next to nothing, and Bi's in Bi₂Se₃ by over half."], "caution": "Some of these results are doubtful; see the notes after them.", "structure": {"cell": {"a": 7.076, "b": 13.582, "c": 8.783, "beta": 128.5}, "sites": [["Ba", "2a", 0, 0.0705, 0], ["Ba", "2a", 0.305, 0.2165, 0.6606], ["Ba", "2a", 0.6082, 0.4301, 0.212], ["Sb", "2a", 0.0335, 0.3955, 0.7437], ["Sb", "2a", 0.1974, 0.4053, 0.3285], ["Sb", "2a", 0.4582, 0.0039, 0.9805], ["Sb", "2a", 0.6985, 0.1709, 0.5193], ["Sb", "2a", 0.737, 0.1684, 0.2057], ["Sb", "2a", 0.8619, 0.3327, 0.9495]], "relaxed_in": "r²SCAN+rVV10", "starting_structure": "a guess, made by putting other elements into another crystal's structure, and relaxing or resizing it with learned potentials"}, "values": {"sites": {"Ba1": {"Vzz_1e21_V_per_m2": 5.81, "asymmetry": 0.39, "isotope": "137Ba", "quadrupole_coupling_size_MHz": 33.1, "highest_NQR_line_MHz": 17.0}, "Ba2": {"Vzz_1e21_V_per_m2": 1.61, "asymmetry": 0.9, "isotope": "137Ba", "quadrupole_coupling_size_MHz": 9.18, "highest_NQR_line_MHz": 5.17}, "Ba3": {"Vzz_1e21_V_per_m2": 4.24, "asymmetry": 0.65, "isotope": "137Ba", "quadrupole_coupling_size_MHz": 24.2, "highest_NQR_line_MHz": 12.9}, "Sb1": {"Vzz_1e21_V_per_m2": -41.9, "asymmetry": 0.64, "Vzz_axis": "at 88° to its shortest bond (to Sb)", "isotope": "121Sb", "quadrupole_coupling_size_MHz": 550, "highest_NQR_line_MHz": 155}, "Sb2": {"Vzz_1e21_V_per_m2": -41.1, "asymmetry": 0.37, "Vzz_axis": "at 88° to its shortest bond (to Sb)", "isotope": "121Sb", "quadrupole_coupling_size_MHz": 540, "highest_NQR_line_MHz": 158}, "Sb3": {"Vzz_1e21_V_per_m2": -31.9, "asymmetry": 0.84, "Vzz_axis": "at 88° to its shortest bond (to Sb)", "isotope": "121Sb", "quadrupole_coupling_size_MHz": 419, "highest_NQR_line_MHz": 114}, "Sb4": {"Vzz_1e21_V_per_m2": -39.5, "asymmetry": 0.41, "Vzz_axis": "at 82° to its shortest bond (to Sb)", "isotope": "121Sb", "quadrupole_coupling_size_MHz": 519, "highest_NQR_line_MHz": 151}, "Sb5": {"Vzz_1e21_V_per_m2": -39.1, "asymmetry": 0.24, "Vzz_axis": "at 87° to its shortest bond (to Sb)", "isotope": "121Sb", "quadrupole_coupling_size_MHz": 513, "highest_NQR_line_MHz": 152}, "Sb6": {"Vzz_1e21_V_per_m2": -40.5, "asymmetry": 0.43, "Vzz_axis": "at 90° to its shortest bond (to Sb)", "isotope": "121Sb", "quadrupole_coupling_size_MHz": 531, "highest_NQR_line_MHz": 154}}}, "ground_state": {"method": "r²SCAN+rVV10", "program": "dft", "energy_above_hull_meV_per_atom": 48, "magnetic_order": "none"}, "notes_on_the_results": {"notes": ["By Löwdin's projections, Sb1's p orbital along the axis of Vzz holds 1.48 electrons, and the two across it 1.01 each on average; Sb2's p orbital along the axis of Vzz holds 1.47 electrons, and the two across it 1.00 each on average; Sb6's p orbital along the axis of Vzz holds 1.47 electrons, and the two across it 0.99 each on average. These counts move charge from anions to cations, so they compare only between sites with like neighbours, and to about 0.03 electron. In our tests such counts followed large changes of a gradient, but not always those of about 10%.", "Where the asymmetry is near 1, Vzz's sign and axis say little.", "The remaining notes are on the crystal's structure and ground state.", "The crystal lies 48 meV per atom above another structure of this formula, a measured one (COD 8100903) in space group P2_1/m.", "In r²SCAN+rVV10, a gap as narrow as this crystal's is often half the real one, or less."]}, "run_times": {"this_property": ["r²SCAN+rVV10 single point with electric field gradients (18 atoms, 72 k-points): 58 s on 16 vCPUs (Intel Xeon).", "r²SCAN+rVV10 single point (18 atoms, 72 k-points): 51 s on 16 vCPUs (Intel Xeon).", "Together these used 29 vCPU-minutes."]}}